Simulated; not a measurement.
{"formula": "SrMgGe2O6", "space_group": "C2/c", "property": "Seebeck coefficient against doping and temperature", "of": {"carriers": "electrons"}, "method": {"name": "Boltzmann equation at a constant relaxation time, on r²SCAN's bands with spin–orbit coupling", "program": "The DFT code and BoltzTraP2 26.3.1", "known_error": "In our only tests with gaps over 1 eV in r²SCAN, on three oxides and TiCoSb, whose gaps reach 2.2 eV, it fell short of all 14 measured coefficients, typically by a third."}, "notes": ["BoltzTraP2 interpolated the bands from 208 k-points that symmetry leaves distinct, and misses further points near the edges by about 2 meV.", "Each mass is that of one parabolic band with as many electrons and the same conductivity or Seebeck coefficient.", "The values without an axis are for grains of all orientations side by side. In so low a symmetry the axes are the conductivity's principal ones, which are found anew at each doping and temperature.", "While one sign of carrier conducts, the coefficient depends on how the relaxation time changes with energy, and not on its length. The second set of values has scattering in proportion to the density of states, which in doped crystals missed measurements by more, nearly always falling short, and sometimes had the wrong sign.", "The highest power factor is sought among the dopings of 10¹⁷ to 10²¹ per cm³ that give the coefficient the carriers' own sign, and leave the Fermi level within 0.5 eV of the gap.", "Doping only moves the Fermi level in the static crystal's bands, which is crude at 10²¹ per cm³. Phonon drag and polarons are left out, and whether the crystal can be so doped or so heated isn't calculated.", "The remaining notes are on the crystal's structure and ground state.", "The gap in r²SCAN is typically 20 to 30% too narrow, by our tests."], "caution": "Some of these results are doubtful; see the notes after them.", "values": {"net_doping_per_cm3": [1e+18, 1e+19, 1e+20, 1e+21], "seebeck_coefficient_microvolt_per_K": {"300 K": [-375, -187, -56, null], "600 K": [-466, -271, -105, null], "900 K": [-520, -323, -145, null]}, "seebeck_coefficient_with_scattering_by_density_of_states_microvolt_per_K": {"300 K": [-325, -145, -34, null], "600 K": [-415, -223, -69, null], "900 K": [-467, -272, -100, null]}, "seebeck_coefficient_by_axis_microvolt_per_K": {"best conducting": {"300 K": [-375, -188, -57, null], "600 K": [-466, -272, -106, null], "900 K": [-521, -324, -146, null]}, "second": {"300 K": [-375, -187, -56, null], "600 K": [-465, -271, -105, null], "900 K": [-519, -322, -144, null]}, "third": {"300 K": [-375, -187, -56, null], "600 K": [-465, -271, -105, null], "900 K": [-519, -323, -144, null]}}, "conductivity_over_relaxation_time_1e18_per_ohm_m_s": {"300 K": [0.069, 0.69, 6.4, null], "600 K": [0.067, 0.67, 6.3, null], "900 K": [0.065, 0.64, 6.1, null]}, "conductivity_over_relaxation_time_by_axis_1e18_per_ohm_m_s": {"best conducting": {"300 K": [0.075, 0.74, 7.0, null], "600 K": [0.073, 0.72, 6.9, null], "900 K": [0.07, 0.7, 6.7, null]}, "second": {"300 K": [0.068, 0.67, 6.2, null], "600 K": [0.065, 0.65, 6.1, null], "900 K": [0.063, 0.62, 5.9, null]}, "third": {"300 K": [0.066, 0.65, 6.1, null], "600 K": [0.063, 0.63, 5.9, null], "900 K": [0.061, 0.6, 5.8, null]}}, "fermi_level_above_the_conduction_band_bottom_eV": {"300 K": [-0.05, 0.03, 0.19, null], "600 K": [-0.15, -0.02, 0.17, null], "900 K": [-0.27, -0.09, 0.15, null]}, "conductivity_mass_in_electron_masses": {"300 K": [0.41, 0.41, 0.44, null], "600 K": [0.42, 0.42, 0.45, null], "900 K": [0.44, 0.44, 0.46, null]}, "seebeck_mass_in_electron_masses": {"300 K": [0.4, 0.4, 0.41, null], "600 K": [0.4, 0.4, 0.41, null], "900 K": [0.41, 0.41, 0.42, null]}, "highest_power_factor_over_relaxation_time_1e10_W_per_m_K2_s": {"300 K": 2.6, "600 K": 7.2, "900 K": 13}, "doping_at_that_power_factor_per_cm3": {"300 K": 2e+19, "600 K": 6e+19, "900 K": 1e+20}, "seebeck_coefficient_at_that_power_factor_microvolt_per_K": {"300 K": -131, "600 K": -135, "900 K": -135}, "gap_of_these_bands_eV": 4.1}, "structure": {"cell": {"a": 10.225, "b": 9.265, "c": 5.49, "beta": 105.64}, "sites": [["Sr", "4e", 0, 0.1931, 0.25], ["Mg", "4e", 0, 0.5889, 0.25], ["Ge", "8f", 0.2191, 0.0969, 0.7906], ["O", "8f", 0.1065, 0.4176, 0.1294], ["O", "8f", 0.1426, 0.2599, 0.694], ["O", "8f", 0.1451, 0.0194, 0.0213]], "relaxed_in": "r²SCAN", "starting_structure": "a guess, made by putting other elements into another crystal's structure, and relaxing or resizing it with learned potentials"}, "ground_state": {"method": "r²SCAN", "program": "dft", "energy_above_hull_meV_per_atom": 0, "magnetic_order": "none"}, "notes_on_the_results": {"notes": ["The bands have a gap of 4.10 eV, against a gap of 4.10 eV without spin–orbit coupling.", "Within 0.3 eV of their bottom, the conduction bands have minima at Γ (one valley).", "A null Seebeck coefficient at one doping is where the Fermi level would lie over 0.5 eV beyond the gap, which wasn't calculated."]}, "run_times": {"this_property": ["r²SCAN+SOC single point with band energies, 3 runs (20 atoms, 40 k-points): from 20 s (bands at 51 k-points) to 1.9 min (bands at 151 k-points) on 16 vCPUs, summing to 2.5 min.", "BoltzTraP2, band interpolation and Boltzmann transport (20 atoms, 13 bands, 208 irreducible k-points): 7 s on 4 vCPUs (Intel Xeon).", "BoltzTraP2, band interpolation and search for valleys (20 atoms, 13 bands, 208 irreducible k-points): 3 s on 4 vCPUs (Intel Xeon).", "Together these used 41 vCPU-minutes."]}}